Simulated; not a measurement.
{"formula": "ZrTiInN", "space_group": "P-3m1", "property": "surface energy and work function", "of": {"face": "(1 0 -1 1)", "termination": "half a plane of N, with In at 0.19 Å beneath it as cut"}, "method": {"name": "r²SCAN on a slab", "program": "dft", "known_error": "In our r²SCAN tests, work functions were 0.2 eV too low on average and up to 0.7 (37 faces of 16 crystals), and five elements' mean surface energies within 21% of measurement; compounds' are untested."}, "notes": ["The surface stress is rough: in our test on one face of a metal, it went from 0.8 to 1.9 N/m with the mesh and the thickness.", "The cut leaves half of one plane on each side, and a face that ends in a whole plane can have very different values.", "The cut breaks 12.8 Ti–Ti (2.79 to 3.19 Å), 10.6 Zr–Zr (3.17 to 3.19 Å), 8.5 In–In (3.19 Å), 6.4 Zr–N (2.25 Å), 4.3 Ti–In (3.00 Å), 4.3 Ti–N (2.12 Å) and 4.3 Zr–In (3.13 Å) bonds per nm², for the two new faces together.", "The slab is bare and stoichiometric. A learned potential (PET-OMat) chose its cut and starting positions, from which r²SCAN relaxed it. A reconstruction may have been missed, and no other thickness was tried."], "values": {"surface_energy_J_per_m2": 1.59, "work_function_eV": 3.89, "tensile_surface_stress_averaged_over_directions_N_per_m": 1.2, "outer_atoms_move_out_from_slab_middle_A": {"N": -0.13}}, "structure": {"cell": {"a": 3.194, "c": 14.449}, "sites": [["Zr", "2d", "1/3", "2/3", 0.0893], ["Ti", "2d", "1/3", "2/3", 0.4277], ["In", "2d", "1/3", "2/3", 0.736], ["N", "1a", 0, 0, 0], ["N", "1b", 0, 0, 0.5]], "relaxed_in": "r²SCAN", "starting_structure": "a calculated one, made by putting other elements into a structure from the Materials Project or the Crystallography Open Database and relaxing it with the learned potential PET-OMat", "slab": {"atoms": 64, "thickness_A": 10.9, "surface_cell": {"a": 3.19, "b": 29.42, "gamma": 90.0}}}, "ground_state": {"method": "r²SCAN", "program": "dft", "energy_above_hull_meV_per_atom": 27, "magnetic_order": "none"}, "notes_on_the_results": {"notes": ["Another cut of this face gives 1.62 J/m², as the mean of its two sides."]}, "run_times": {"this_property": ["The learned potential PET-OMat, first guess at the structure, which DFT may not use (8 atoms): 9 s on 4 vCPUs (Intel Xeon).", "The learned potential PET-OMat, screening and relaxations of candidate slabs, 3 runs (at most 112 atoms): from 25 s (1 face) to 5.3 min (14 faces) on 16 vCPUs, summing to 7.0 min.", "r²SCAN relaxation in a fixed cell (32 atoms, 36 k-points, cell with vacuum, 6 steps): 71 s on 16 vCPUs (Intel Xeon).", "r²SCAN relaxation in a fixed cell (8 atoms, 144 k-points, cell with vacuum, 4 steps): 12 s on 4 vCPUs (AMD EPYC 9R45).", "r²SCAN single point, 5 runs: from 20 s (8 atoms, 1,445 k-points) to 2.1 min (8 atoms, 1,632 k-points) on 4 vCPUs, summing to 5.5 min.", "r²SCAN relaxation in a fixed cell (8 atoms, 144 k-points, cell with vacuum, 5 steps): 35 s on 4 vCPUs (Intel Xeon).", "r²SCAN relaxation in a fixed cell, 2 runs (cell with vacuum, 6 steps): 73 s (32 atoms, 36 k-points) and 96 s (64 atoms, 24 k-points) on 16 vCPUs (AMD EPYC).", "r²SCAN single point (8 atoms, 289 k-points, cell with vacuum): 35 s on 4 vCPUs (Intel Xeon).", "r²SCAN single point, 3 runs: from 52 s (8 atoms, 1,632 k-points) to 2.5 min (32 atoms, 68 k-points, cell with vacuum) on 16 vCPUs (Intel Xeon), summing to 5.2 min.", "Together these used 4.8 vCPU-hours.", "These runs were for 5 cuts of its faces together."]}}